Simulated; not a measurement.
{"fragment": "CCHCC(O)CH2CH2CC", "formula": "C8H5O", "face": "Ir(100)", "about": "Part of a network of reactions for the thermal atomic layer deposition of Ir on itself. The slab was cut from the crystal at rev-vdW-DF2's lattice (a = 3.859 Å), and is 7.7 Å thick, with its lowest 60% of atoms held. In rev-vdW-DF2 its surface energy is 22% above that of the lowest face that was tried, (111). In rev-vdW-DF2's tests of this slab with Cl, CO and an adatom, a finer k-mesh than the energies' moved an energy of adsorption by up to 0.009 eV (0.5%), a wider cell (where the site was the same) by 0.02 eV (0.9%), and more held layers by 0.06 eV (3.3%), where the percentages are of those energies' mean size. This face is as it was cut. A real clean Ir(100) takes on a denser, nearly hexagonal top layer, which many adsorbates undo, and which wasn't calculated.", "method": "Plane-wave PAW DFT. rev-vdW-DF2 made the structures and vibrations, from starts that learned potentials proposed, and r²SCAN+rVV10, optB88-vdW and RPBE are single points on those structures. optB88-vdW is close kin to rev-vdW-DF2, so their agreement shows little, and RPBE has no dispersion, so it binds large fragments too weakly. A star marks what is adsorbed. Each fragment is alone in its cell on a clean face, where a film that grows is crowded and rough. Energies are electronic, with no zero-point energy unless they say so. The slab is Ir80, with its lowest 48 atoms held, in a cell of 1.19 nm² by 25 Å, with a dipole correction. Its k-mesh is 2×2 shifted for structures and 3×3 shifted for energies, which are extrapolated from a Gaussian smearing of 0.2 eV. Each energy had a search for lower electronic states. rev-vdW-DF2's also tested for a magnet, and the other methods have spin only where it found one. Free molecules and solids were relaxed in rev-vdW-DF2 too, in cells and meshes of their own, and each method has one cutoff for them and the slab. Atoms count as bonded within 1.22 times the sum of their covalent radii plus 0.1 Å, and hollows of different stacking aren't told apart. Wavenumbers are with the slab held still, so by the reduced mass the stretch of a bond to one of its atoms is too low, by up to about half where that atom is much the lighter.", "search": "The learned potential PET-MAD relaxed 112 starts, which were made by docking it at random sites. It then tried 96 changes to the lowest. Another learned potential relaxed 144 more starts. DFT relaxed 5 of the proposed structures.", "known_errors": ["Against 9 binding energies of H, O and small molecules on Ru, Rh and Ir, derived from measurements, the mean absolute error was 0.33 eV (29% of the mean size) in rev-vdW-DF2, 0.49 (43%) in r²SCAN+rVV10, 0.33 (29%) in optB88-vdW and 0.29 (25%) in RPBE. In rev-vdW-DF2, all of them were too strong. RPBE's error is mostly that of NH₃ and two alkanes, which it binds too weakly or not at all. In rev-vdW-DF2, 7 differences between them of over 0.2 eV (0.61 on average) were 25% off, and 100% had the right sign. So rev-vdW-DF2 missed our pass mark (0.2 eV and 25%, with differences under 50% off and 85% right in sign). Trends between faces are barely tested. No measured case had a halogen, a precursor or a large ligand, or was on Mo or a compound.", "A random 75 early fragments were searched again, about three times as hard and from another seed. In rev-vdW-DF2 that found a state over 0.1 eV lower (3% of a mean formation energy) in 6 of them, by at most 0.8 eV. The larger ones among them had had about 50 to 65 starts on PET-MAD, where later ones have 112."], "first_starts_that_became_something_else_on_PET-MAD": {"cyclo[C(C)CCHCC(O)CH2CH2]*": 4, "CHCCH2CH2C(O)CCC*": 3, "CCCH2CH2C(O)CCC* + H*": 2, "cyclo[C(C(CH2CH2CC)(O))CCH]*": 1, "others": 3}, "formation_energy_eV": {"reaction": "8 CH4(g) + H2O(g) → CCHCC(O)CH2CH2CC* + 14.5 H2(g)", "rev-vdW-DF2": 7.41, "r²SCAN+rVV10": 8.18, "optB88-vdW": 7.61, "RPBE": 10.52, "range": "3.11 eV, 37% of their mean size (0.77 eV without RPBE)", "signs": "agree"}, "in_rev-vdW-DF2": {"bonded": "C to 2 Ir (×4); C to 1 Ir (×2); O to 1 Ir", "bonds_to_the_slab_Å": {"C1–Ir(s)": [1.98, 1.99], "C2–Ir(s)": [2.11, 2.12], "C9–Ir(s)": [2.24], "O10–Ir(s)": [2.02], "C11–Ir(s)": [2.01, 2.2], "C12–Ir(s)": [2.22], "C14–Ir(s)": [1.96, 1.99]}, "own_bonds_Å": {"C1–C2": 1.41, "C2–C3": 1.51, "C3–C6": 1.54, "C6–C9": 1.52, "C9–O10": 1.37, "C9–C11": 1.5, "C11–C12": 1.44, "C12–C14": 1.46}, "bader_charge_e": -1.23, "bader_charges_e": {"C1": -0.32, "C2": -0.22, "C3": 0.07, "C6": 0.06, "C9": 0.52, "O10": -0.95, "C11": -0.22, "C12": -0.06, "C14": -0.32}, "work_function_eV": {"clean": 5.81, "with_it": 4.97}, "d_band_centre_of_the_bonded_atoms_when_clean_eV": -2.02, "largest_move_of_a_slab_atom_Å": 0.18, "wavenumbers_cm-1": "148 173 210 235 276 290 320 343 351 391 414 429 469 523 538 572 584 593 675 806 820 843 913 944 968 1050 1084 1098 1144 1162 1185 1272 1275 1303 1312 1412 1420 2921 2959 2990 3013 3036", "poses_and_their_eV_above_it_on_the_structures_mesh": [["C to 2 Ir (×4); C to 1 Ir (×2); O to 1 Ir", 0.0], ["C to 2 Ir (×4); C to 1 Ir (×2); O to 1 Ir", 0.12], ["C to 2 Ir (×4); C to 1 Ir (×2); O to 2 Ir", 0.13], ["C to 2 Ir (×4); O to 1 Ir; C to 1 Ir", 0.22]], "structure_Å": "C1 0.00 0.00 1.19; C2 -1.34 0.03 1.63; C3 -1.87 -0.23 3.02; H4 -1.18 0.15 3.78; H5 -2.84 0.28 3.14; C6 -2.08 -1.75 3.15; H7 -2.59 -1.99 4.10; H8 -1.12 -2.28 3.12; C9 -2.95 -2.20 1.98; O10 -4.18 -1.60 2.01; C11 -2.97 -3.64 1.55; C12 -3.66 -4.80 2.02; H13 -4.32 -4.83 2.90; C14 -3.34 -6.02 1.28; Ir(s) 0.89 -1.39 0.08; Ir(s) 0.90 1.37 0.08; Ir(s) -1.90 -1.40 0.17; Ir(s) -1.88 1.35 0.08; Ir(s) -4.64 -1.36 0.06; Ir(s) -4.58 -4.12 0.13; Ir(s) -1.75 -4.05 0.01; Ir(s) -4.62 -6.89 0.08; Ir(s) -1.89 -6.78 0.14"}, "run_times": ["a search for a fragment's poses with the learned potential PET-MAD (94 atoms): 1,113 s on 16 vCPUs (Intel Xeon).", "relaxations with a learned potential, and not DFT (94 atoms): 33 s on one shared H100.", "rev-vdW-DF2 relaxation of a slab, 6 runs (80 to 94 atoms): 58 to 325 s each on 16 vCPUs (AMD EPYC, Intel Xeon).", "rev-vdW-DF2 single point on a slab, with a search for lower electronic states, 3 runs (80 to 94 atoms): 29 to 992 s each on 16 vCPUs (AMD EPYC).", "r²SCAN+rVV10 single point on a slab, with a search for lower electronic states, 2 runs (80 to 94 atoms): 193 to 317 s each on 16 vCPUs (AMD EPYC).", "optB88-vdW single point on a slab, with a search for lower electronic states, 2 runs (80 to 94 atoms): 49 to 68 s each on 16 vCPUs (AMD EPYC).", "RPBE single point on a slab, with a search for lower electronic states, 2 runs (80 to 94 atoms): 56 to 66 s each on 16 vCPUs (AMD EPYC).", "rev-vdW-DF2 force constants of an adsorbate by finite differences in the DFT code, 3 runs (94 atoms): 872 to 1,432 s each on 16 vCPUs (AMD EPYC, Intel Xeon)."]}